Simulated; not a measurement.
{"formula": "Cu2MgIn2S5", "space_group": "Cm", "property": "orbital make-up of the electronic states", "method": {"name": "r²SCAN, with Löwdin's projections of the states", "program": "our DFT code", "known_error": "In our tests on 61 crystals, our DFT code and VASP agreed within 0.05 eV on a centre and 1 point on a share nine times in ten, but another choice of orbitals often changes a share by 10 to 60% of itself, and typically moves a centre by 0.1 eV, or by 0.3 for an early metal's d and 0.7 for a metal's p."}, "notes": ["Our DFT code projects the states on free atoms' orbitals, made orthogonal by Löwdin's method, and our own script averages over energy, so counts and shares are approximate.", "A shell's centre is the mean energy of the middle 80% of its filled states, over all its element's atoms, and its marks are the means around their 10% and 90% points. Its count includes its share of the bonds, so a formally empty shell has one too.", "Energies are from the valence-band top, and states are counted down to −12 eV, or −17 for In 5s, In 5p and S 3p. A shell may have gaps between its marks, so its centre is a mean and needn't be a level. Weight in a distant band can pull a mark far out, and the centre too.", "The shares of the highest filled and the lowest empty state are means over any states that are degenerate with them. Those within 0.3 eV can differ, since a flatter band nearby can outweigh that state.", "These states are calculated without spin–orbit coupling, which would split In 5p.", "The remaining notes are on the crystal's structure and ground state.", "r²SCAN puts Cu's and Ag's filled d levels too high, so such a compound's gap is typically 0.6 to 1.1 eV too narrow, and can close."], "caution": "Some of these results are doubtful; see the notes after them.", "values": {"filled_shells": {"Cu 3d": {"electrons_per_atom": 9.8, "centre_eV": -1.71, "lower_mark_eV": -3.8, "upper_mark_eV": -0.7}, "In 5s": {"electrons_per_atom": 1.0, "centre_eV": -7.47, "lower_mark_eV": -14.1, "upper_mark_eV": -3.7}, "In 5p": {"electrons_per_atom": 1.5, "centre_eV": null, "lower_mark_eV": null, "upper_mark_eV": -2.4}, "S 3p": {"electrons_per_atom": 4.9, "centre_eV": -4.05, "lower_mark_eV": -6.1, "upper_mark_eV": -1.7}}, "shares_within_0.3_eV_of_the_valence_band_top_percent": {"Cu 3d": 57, "S 3p": 38, "In 5p": 1, "the rest": 3}, "shares_within_0.3_eV_of_the_conduction_band_bottom_percent": {"In 5s": 30, "S 3p": 23, "Cu 3d": 4, "In 5p": 1, "the rest": 41}, "shares_of_the_highest_filled_state_percent": {"Cu 3d": 54, "S 3p": 44, "the rest": 2}, "shares_of_the_lowest_empty_state_percent": {"In 5s": 33, "S 3p": 15, "Cu 3d": 1, "In 5p": 1, "the rest": 50}}, "structure": {"cell": {"a": 20.493, "b": 3.955, "c": 5.513, "beta": 105.53}, "sites": [["Cu", "2a", 0, 0, 0], ["Cu", "2a", 0.1955, 0, 0.1992], ["Mg", "2a", 0.4038, 0, 0.4138], ["In", "2a", 0.5959, 0, 0.6058], ["In", "2a", 0.7974, 0, 0.8161], ["S", "2a", 0.0982, 0, 0.3319], ["S", "2a", 0.2945, 0, 0.5333], ["S", "2a", 0.4983, 0, 0.7833], ["S", "2a", 0.6974, 0, 0.9842], ["S", "2a", 0.9038, 0, 0.1547]], "relaxed_in": "r²SCAN", "starting_structure": "a calculated one, made by putting other elements into a structure from the Materials Project or the Crystallography Open Database and relaxing it with the learned potential PET-OMat"}, "ground_state": {"method": "r²SCAN", "program": "our DFT code", "energy_above_hull_meV_per_atom": 23, "magnetic_order": "none"}, "notes_on_the_results": {"notes": ["Part of In 5p lies far down, among the s bands, which pull its lower mark down to −14.0 eV, and can pull its centre too, which comes out at −6.94 eV, so neither is given as a value.", "The rest of the states lies in shells that aren't named, such as most elements' outer s, or in no orbital, as between the atoms. At the conduction-band bottom it is so large that the named shells are a poor description. Most metals' empty p shells aren't projected on, so their neighbours' counts and shares take in part of that weight."]}, "run_times": {"this_property": ["Our DFT code, r²SCAN single point with density of states (10 atoms, 384 k-points, 2,156-point k-mesh for the density of states): 1.7 min on 16 vCPUs (Intel Xeon)."]}}